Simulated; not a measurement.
{"material": "amorphous Al₀.₉Lu₀.₁O₁.₅ on GaN", "family": "amorphous insulators on GaN and silicon carbide", "design": {"channel": "GaN", "host": "Al", "guest": "Lu", "share": 0.1, "nitrogen": 0}, "what": "one cell of amorphous Al₀.₉Lu₀.₁O₁.₅", "formula": "Al43Lu5O72", "method": "Quenched from the melt with the learned potential PET-MAD, which also gave the vibrations, and relaxed with its cell in r²SCAN (our DFT code). The gap with vibrations is from one snapshot, so its difference from the gap at rest is noisy. A gap is at Γ. It passes over one filled level for every 20 anions, and up to as many empty ones that are spread over fewer than ten atoms. Our DFT code is version 0.2.0, and VASP is version 6.6.1, in our patched build r10. PET-MAD gives forces in two ways, as the gradient of its energy and by a quicker direct prediction, which needn't agree with it. This cell was quenched with the gradient, and the glasses in the method's own check against measurements with the direct forces. The optical permittivity is from r²SCAN in VASP.", "check_against_measurements": {"summary": "Barriers for holes were compared with 18 photoemission values from three groups, mostly of simple oxides on GaN. A change of insulator within one group's values was 0.63 eV off, against 1.03 eV for predicting no change, but among the metal oxides alone it was hardly better than predicting no change. Barriers for electrons failed the same check (1.6 eV off, no better than no change), and oxynitrides, the interface's own dipole and the other properties are unchecked.", "properties": {"barrier for holes": {"bar": "missed, with an error in a change of 0.63 eV, where 0.5 was allowed and predicting no change gives 1.03", "least_change_taken_as_resolved": "0.65 eV"}}, "failed": {"barrier for electrons": "an error in a change of 1.63 eV, against a bar of 0.50 and 1.60 for predicting no change"}}, "known_limit": "Against 12 measured cases on GaN and SiC, ten of this method's conduction edges were within about 0.8 eV, as often high as low. MgO's was about 3 eV too low, and that of an oxide of Al and Ti 1.5 eV too high. So a change in the barrier for electrons between insulators was no better than predicting none.", "caveats": ["By our own rule, a cell is partly crystallised if its cations' strongest Bragg peak is over half a perfect crystal's. Glassy ones have 0.15 to 0.4 of it, and some lie between.", "The hybrid's gaps of these glasses can miss those of real films by about 2 eV either way. Silica's is 9.9 eV against a measured 8.9 (Afanas'ev and Stesmans, 2000), and MgO's barriers on GaN are 2.3 eV for holes and 0.1 for electrons, against a measured 1.2 and 2.8 (Supardan and colleagues, 2019)."], "quench_ps": 13.8, "partly_crystallised": false, "density_g_cm3": 3.7, "optical_permittivity_zz": 2.757, "gap_ev": {"r2scan": 4.316, "hse06": 5.405, "dielectric_dependent_pbe0": 7.269, "dielectric_dependent_pbe0_with_vibrations": 6.915}, "cations": {"Al": {"anions_around": 4.419, "median_bond_angstrom": 1.804}, "Lu": {"anions_around": 6.8, "median_bond_angstrom": 2.263}}, "largest_force_left_ev_angstrom": 0.029, "structure_from_learned_potential": {"lattice_angstrom": [[11.261, 0.0, 0.0], [0.0, 11.261, 0.0], [0.0, 0.0, 11.261]], "sites_fractional": [["O", 0.9009, 0.5744, 0.6339], ["Al", 0.2864, 0.1289, 0.7368], ["O", 0.474, 0.3484, 0.5843], ["O", 0.1289, 0.5472, 0.3036], ["Al", 0.2235, 0.7958, 0.0089], ["O", 0.9694, 0.8249, 0.6932], ["Al", 0.9675, 0.4126, 0.9797], ["Lu", 0.9195, 0.9798, 0.5657], ["O", 0.8752, 0.7265, 0.4743], ["Al", 0.7754, 0.6275, 0.5464], ["O", 0.378, 0.7538, 0.5089], ["O", 0.0535, 0.1281, 0.5405], ["O", 0.215, 0.821, 0.3155], ["Lu", 0.6706, 0.5061, 0.8575], ["O", 0.43, 0.1834, 0.7342], ["O", 0.868, 0.4573, 0.8611], ["O", 0.7861, 0.8687, 0.1783], ["O", 0.3668, 0.804, 0.9276], ["Al", 0.1881, 0.0336, 0.5328], ["Al", 0.4027, 0.6707, 0.8437], ["O", 0.1676, 0.2053, 0.8028], ["O", 0.9498, 0.0521, 0.7756], ["O", 0.712, 0.4405, 0.6724], ["O", 0.3301, 0.0118, 0.886], ["O", 0.2841, 0.1698, 0.5706], ["Al", 0.5127, 0.7006, 0.5785], ["Al", 0.1609, 0.2582, 0.9559], ["O", 0.3683, 0.4582, 0.0978], ["Al", 0.0693, 0.1331, 0.1759], ["Al", 0.8983, 0.9701, 0.22], ["O", 0.5833, 0.0727, 0.2679], ["Al", 0.2587, 0.8869, 0.7995], ["O", 0.503, 0.7284, 0.7322], ["Al", 0.659, 0.7976, 0.7429], ["Al", 0.4341, 0.0493, 0.329], ["O", 0.0752, 0.9847, 0.2412], ["O", 0.5277, 0.0989, 0.9461], ["Al", 0.4451, 0.1913, 0.5657], ["O", 0.1362, 0.3689, 0.4889], ["Al", 0.3576, 0.773, 0.353], ["O", 0.661, 0.7611, 0.3416], ["O", 0.1334, 0.4122, 0.9923], ["O", 0.5444, 0.3452, 0.9142], ["Al", 0.8312, 0.5164, 0.1369], ["O", 0.6395, 0.3031, 0.4451], ["Al", 0.8093, 0.224, 0.1355], ["O", 0.1382, 0.1215, 0.038], ["Al", 0.2447, 0.5224, 0.0065], ["O", 0.97, 0.5586, 0.0823], ["Al", 0.6698, 0.0704, 0.6205], ["Al", 0.5789, 0.1028, 0.1035], ["O", 0.2518, 0.9185, 0.0936], ["O", 0.5114, 0.5541, 0.5282], ["O", 0.9921, 0.7524, 0.2562], ["O", 0.7421, 0.2371, 0.273], ["Al", 0.0694, 0.629, 0.189], ["Al", 0.566, 0.594, 0.0823], ["O", 0.2744, 0.749, 0.7281], ["O", 0.9905, 0.2612, 0.9281], ["O", 0.1862, 0.6587, 0.077], ["O", 0.5274, 0.2569, 0.1516], ["O", 0.872, 0.8917, 0.9332], ["Al", 0.2397, 0.9622, 0.2443], ["Al", 0.619, 0.4244, 0.5433], ["O", 0.5636, 0.5157, 0.2252], ["O", 0.1296, 0.857, 0.8912], ["O", 0.3568, 0.4172, 0.3658], ["Al", 0.8703, 0.4366, 0.7064], ["Lu", 0.7436, 0.7667, 0.9983], ["O", 0.7851, 0.1135, 0.5206], ["Al", 0.543, 0.209, 0.834], ["Al", 0.0634, 0.8584, 0.3539], ["Al", 0.0164, 0.2815, 0.5336], ["O", 0.734, 0.6862, 0.8254], ["O", 0.5343, 0.0646, 0.5524], ["O", 0.7083, 0.5284, 0.4494], ["O", 0.5172, 0.5989, 0.9353], ["O", 0.619, 0.8844, 0.881], ["O", 0.8976, 0.3316, 0.4557], ["O", 0.4419, 0.198, 0.3897], ["Al", 0.5808, 0.2324, 0.3075], ["Al", 0.4016, 0.5055, 0.2473], ["O", 0.9157, 0.1143, 0.166], ["Al", 0.148, 0.5203, 0.4519], ["Al", 0.7826, 0.2413, 0.4262], ["O", 0.8022, 0.6107, 0.2546], ["O", 0.6716, 0.1626, 0.7537], ["O", 0.9637, 0.3101, 0.6836], ["Al", 0.8323, 0.7666, 0.3168], ["O", 0.2956, 0.5647, 0.8722], ["O", 0.3858, 0.6518, 0.2709], ["O", 0.2295, 0.9886, 0.6835], ["O", 0.5938, 0.7378, 0.1204], ["O", 0.1104, 0.6645, 0.5275], ["O", 0.6662, 0.7281, 0.5937], ["O", 0.3396, 0.0838, 0.1933], ["O", 0.5367, 0.9475, 0.0946], ["Al", 0.2539, 0.6915, 0.5904], ["Al", 0.9875, 0.8992, 0.8301], ["Al", 0.5886, 0.8579, 0.2224], ["Al", 0.3919, 0.4574, 0.5136], ["O", 0.8982, 0.921, 0.3688], ["O", 0.8598, 0.3662, 0.0983], ["O", 0.3199, 0.236, 0.9933], ["O", 0.7321, 0.9389, 0.6866], ["O", 0.0912, 0.9074, 0.4997], ["O", 0.7246, 0.1336, 0.043], ["O", 0.717, 0.5586, 0.0389], ["Al", 0.0097, 0.1982, 0.7868], ["Al", 0.4422, 0.3247, 0.0363], ["O", 0.272, 0.0339, 0.392], ["O", 0.2731, 0.5395, 0.5573], ["Al", 0.4805, 0.9374, 0.9458], ["Al", 0.6592, 0.6029, 0.3201], ["Al", 0.2897, 0.0752, 0.0375], ["Al", 0.9792, 0.7078, 0.594], ["Lu", 0.251, 0.2505, 0.3794], ["Lu", 0.7543, 0.0358, 0.8752], ["O", 0.4521, 0.89, 0.3107], ["O", 0.1228, 0.2455, 0.2559]]}, "structure_after_r2scan": {"lattice_angstrom": [[11.476, 0.005, -0.206], [0.005, 11.18, 0.033], [-0.206, 0.033, 11.151]], "sites_fractional": [["O", 0.8915, 0.5775, 0.6343], ["Al", 0.285, 0.1313, 0.7384], ["O", 0.4784, 0.3445, 0.5836], ["O", 0.1405, 0.5451, 0.3035], ["Al", 0.2276, 0.7935, 0.0085], ["O", 0.9716, 0.8251, 0.6897], ["Al", 0.9685, 0.4113, 0.9825], ["Lu", 0.9224, 0.979, 0.5592], ["O", 0.8686, 0.734, 0.4755], ["Al", 0.7667, 0.6406, 0.5479], ["O", 0.372, 0.7517, 0.5108], ["O", 0.052, 0.1279, 0.5386], ["O", 0.2147, 0.8187, 0.3131], ["Lu", 0.6715, 0.5028, 0.855], ["O", 0.4279, 0.1809, 0.7356], ["O", 0.8685, 0.4574, 0.8626], ["O", 0.8106, 0.8579, 0.1662], ["O", 0.3695, 0.8053, 0.9312], ["Al", 0.187, 0.0358, 0.5297], ["Al", 0.402, 0.6732, 0.8441], ["O", 0.1665, 0.209, 0.7991], ["O", 0.9525, 0.0517, 0.7757], ["O", 0.7132, 0.4329, 0.6741], ["O", 0.3266, 0.0143, 0.8844], ["O", 0.2833, 0.1725, 0.5682], ["Al", 0.5069, 0.7044, 0.5841], ["Al", 0.1617, 0.2609, 0.9541], ["O", 0.3681, 0.4588, 0.0983], ["Al", 0.0689, 0.1339, 0.1668], ["Al", 0.9089, 0.9682, 0.2116], ["O", 0.578, 0.073, 0.273], ["Al", 0.2572, 0.8888, 0.7983], ["O", 0.5005, 0.7395, 0.7365], ["Al", 0.6547, 0.803, 0.746], ["Al", 0.4325, 0.0506, 0.33], ["O", 0.0764, 0.9821, 0.2334], ["O", 0.5176, 0.1004, 0.9523], ["Al", 0.443, 0.1884, 0.5679], ["O", 0.1356, 0.3662, 0.4878], ["Al", 0.354, 0.771, 0.3542], ["O", 0.6663, 0.7671, 0.3325], ["O", 0.1329, 0.4143, 0.9931], ["O", 0.5422, 0.344, 0.9151], ["Al", 0.8344, 0.5127, 0.1396], ["O", 0.6417, 0.3072, 0.4428], ["Al", 0.8065, 0.2209, 0.1378], ["O", 0.1415, 0.121, 0.0339], ["Al", 0.2434, 0.5234, 0.0084], ["O", 0.9702, 0.5551, 0.0868], ["Al", 0.6703, 0.071, 0.6231], ["Al", 0.5769, 0.1016, 0.1076], ["O", 0.2542, 0.9176, 0.0934], ["O", 0.5094, 0.5539, 0.5483], ["O", 0.9965, 0.7438, 0.2645], ["O", 0.7398, 0.2296, 0.2736], ["Al", 0.0731, 0.6269, 0.1903], ["Al", 0.5702, 0.5902, 0.0764], ["O", 0.2758, 0.7507, 0.7278], ["O", 0.9937, 0.2612, 0.9265], ["O", 0.185, 0.6584, 0.0788], ["O", 0.5263, 0.258, 0.1528], ["O", 0.8776, 0.8859, 0.9289], ["Al", 0.2391, 0.9627, 0.243], ["Al", 0.6173, 0.4258, 0.5446], ["O", 0.5662, 0.515, 0.2216], ["O", 0.1325, 0.855, 0.8885], ["O", 0.3623, 0.4209, 0.3671], ["Al", 0.8686, 0.4371, 0.7068], ["Lu", 0.7472, 0.765, 0.9999], ["O", 0.7839, 0.1148, 0.526], ["Al", 0.5422, 0.2061, 0.8371], ["Al", 0.0678, 0.8566, 0.3522], ["Al", 0.016, 0.2824, 0.5302], ["O", 0.7289, 0.6853, 0.8237], ["O", 0.5341, 0.0634, 0.5563], ["O", 0.6975, 0.5377, 0.4528], ["O", 0.5179, 0.5932, 0.9288], ["O", 0.622, 0.8894, 0.8879], ["O", 0.8984, 0.331, 0.447], ["O", 0.4411, 0.1988, 0.3914], ["Al", 0.5787, 0.2318, 0.3099], ["Al", 0.4085, 0.5071, 0.2476], ["O", 0.9179, 0.1139, 0.1562], ["Al", 0.148, 0.5178, 0.4539], ["Al", 0.7813, 0.2423, 0.4275], ["O", 0.8038, 0.6076, 0.257], ["O", 0.6684, 0.1612, 0.7597], ["O", 0.9629, 0.3126, 0.68], ["Al", 0.8374, 0.768, 0.3107], ["O", 0.2931, 0.5716, 0.8764], ["O", 0.3999, 0.6559, 0.2721], ["O", 0.2274, 0.9917, 0.6817], ["O", 0.595, 0.7353, 0.116], ["O", 0.1049, 0.6577, 0.5311], ["O", 0.6569, 0.738, 0.5927], ["O", 0.3375, 0.086, 0.1943], ["O", 0.5306, 0.9457, 0.1001], ["Al", 0.2496, 0.6913, 0.5904], ["Al", 0.9903, 0.8973, 0.8289], ["Al", 0.569, 0.8475, 0.2237], ["Al", 0.3931, 0.4577, 0.5193], ["O", 0.9048, 0.9247, 0.363], ["O", 0.8607, 0.3619, 0.0991], ["O", 0.3175, 0.2394, 0.9923], ["O", 0.7311, 0.9402, 0.6939], ["O", 0.0949, 0.9062, 0.4983], ["O", 0.7191, 0.1294, 0.0451], ["O", 0.7189, 0.5554, 0.0393], ["Al", 0.0112, 0.1988, 0.7841], ["Al", 0.441, 0.3255, 0.0345], ["O", 0.2697, 0.0345, 0.3909], ["O", 0.274, 0.5387, 0.5576], ["Al", 0.4817, 0.9376, 0.947], ["Al", 0.6619, 0.6067, 0.3143], ["Al", 0.2911, 0.0755, 0.0361], ["Al", 0.9762, 0.7044, 0.593], ["Lu", 0.2525, 0.2537, 0.3761], ["Lu", 0.7643, 0.0351, 0.8769], ["O", 0.4463, 0.8892, 0.3151], ["O", 0.1211, 0.2446, 0.2522]]}, "run_times": ["r²SCAN and HSE06 on the channel's crystal in our DFT code (4 atoms): 11 s on 16 vCPUs (Intel Xeon).", "melt and quench of the insulator on the channel with PET-MAD, 10 runs (302 atoms): 907 to 1,875 s each on 16 vCPUs (AMD EPYC, Intel Xeon).", "r²SCAN relaxation of the stack in our DFT code, 10 runs (392 atoms): 325 to 729 s each on 16 vCPUs (AMD EPYC, Intel Xeon).", "melt, quench and vibrations of the glass with PET-MAD, on its energy's gradient, 6 runs (120 atoms): 2,595 to 2,861 s each on 4 vCPUs (Intel Xeon).", "r²SCAN relaxation of the glass in our DFT code, 6 runs (120 atoms): 81 to 451 s each on 16 vCPUs (AMD EPYC, Intel Xeon).", "levels of the glass in our DFT code, once with HSE06 and twice with dielectric-dependent PBE0, 6 runs (120 atoms): 191 to 364 s each on 16 vCPUs (AMD EPYC, Intel Xeon)."]}